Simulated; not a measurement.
{"fragment": "Ru(C2H4)", "formula": "RuC2H4", "face": "Ru(10-11)", "about": "Part of a network of reactions for the thermal atomic layer deposition of Ru on itself. The slab was cut from the crystal at rev-vdW-DF2's lattice (a = 2.711, c = 4.276 Å), and is 6.5 Å thick, with its lowest 50% of atoms held. In rev-vdW-DF2 its surface energy is 10% above that of the lowest face that was tried, (0001). In rev-vdW-DF2's tests of this slab with Cl, CO and an adatom, a finer k-mesh than the energies' moved an energy of adsorption by up to 0.02 eV (1.0%), a wider cell (where the site was the same) by 0.008 eV (0.4%), and more held layers by 0.09 eV (4.8%), where the percentages are of those energies' mean size.", "method": "Plane-wave PAW DFT. rev-vdW-DF2 made the structures and vibrations, from starts that learned potentials proposed, and r²SCAN+rVV10, optB88-vdW and RPBE are single points on those structures. optB88-vdW is close kin to rev-vdW-DF2, so their agreement shows little, and RPBE has no dispersion, so it binds large fragments too weakly. A star marks what is adsorbed. Each fragment is alone in its cell on a clean face, where a film that grows is crowded and rough. Energies are electronic, with no zero-point energy unless they say so. The slab is Ru56, with its lowest 28 atoms held, in a cell of 0.93 nm² by 22.5 Å, with a dipole correction. Its k-mesh is 2×2 shifted for structures and 3×3 for energies, which are extrapolated from a Gaussian smearing of 0.2 eV. Each energy had a search for lower electronic states. rev-vdW-DF2's also tested for a magnet, and the other methods have spin only where it found one. Free molecules and solids were relaxed in rev-vdW-DF2 too, in cells and meshes of their own, and each method has one cutoff for them and the slab. Atoms count as bonded within 1.22 times the sum of their covalent radii plus 0.1 Å, and hollows of different stacking aren't told apart. Wavenumbers are with the slab held still, so by the reduced mass the stretch of a bond to one of its atoms is too low, by up to about half where that atom is much the lighter.", "search": "The learned potential PET-MAD relaxed 112 starts, which were made by docking it at random sites. It then tried 64 changes to the lowest. Another learned potential relaxed 144 more starts. DFT relaxed 5 of the proposed structures.", "known_errors": ["Against 9 binding energies of H, O and small molecules on Ru, Rh and Ir, derived from measurements, the mean absolute error was 0.33 eV (29% of the mean size) in rev-vdW-DF2, 0.49 (43%) in r²SCAN+rVV10, 0.33 (29%) in optB88-vdW and 0.29 (25%) in RPBE. In rev-vdW-DF2, all of them were too strong. RPBE's error is mostly that of NH₃ and two alkanes, which it binds too weakly or not at all. In rev-vdW-DF2, 7 differences between them of over 0.2 eV (0.61 on average) were 25% off, and 100% had the right sign. So rev-vdW-DF2 missed our pass mark (0.2 eV and 25%, with differences under 50% off and 85% right in sign). Trends between faces are barely tested. No measured case had a halogen, a precursor or a large ligand, or was on Mo or a compound.", "In all 26 whole reactions that were checked against tabulated enthalpies (of metal halides, carbonyls and RuO₄), all four methods put the way from the gaseous precursor to the film too far uphill, by a mean 1.6 to 1.9 eV a molecule (47% to 57% of the mean size). Their spread doesn't show this error, and how it's shared among the steps is unknown.", "A random 75 early fragments were searched again, about three times as hard and from another seed. In rev-vdW-DF2 that found a state over 0.1 eV lower (3% of a mean formation energy) in 6 of them, by at most 0.8 eV. The larger ones among them had had about 50 to 65 starts on PET-MAD, where later ones have 112."], "first_starts_that_became_something_else_on_PET-MAD": {"RuH2(CH2C)*": 3, "Ru* + C2H4*": 3, "RuH(CH2C)* + H*": 1, "RuH(CH2CH)*": 1}, "formation_energy_eV": {"reaction": "Ru(solid) + 2 CH4(g) → Ru(C2H4)* + 2 H2(g)", "rev-vdW-DF2": 1.63, "r²SCAN+rVV10": 1.68, "optB88-vdW": 1.56, "RPBE": 2.1, "range": "0.54 eV, 31% of their mean size (0.12 eV without RPBE)", "signs": "agree"}, "in_rev-vdW-DF2": {"bonded": "Ru to 4 Ru", "bonds_to_the_slab_Å": {"Ru1–Ru(s)": [2.45, 2.48, 2.56, 2.58]}, "own_bonds_Å": {"Ru1–C2": 2.11, "C2–H3": 1.09, "C2–H4": 1.1, "Ru1–C5": 2.2, "C2–C5": 1.42, "C5–H6": 1.09, "C5–H7": 1.09}, "bader_charge_e": 0.02, "bader_charges_e": {"Ru1": 0.17, "C2": -0.17, "H3": 0.04, "H4": 0.04, "C5": -0.14, "H6": 0.04, "H7": 0.04}, "work_function_eV": {"clean": 5.2, "with_it": 4.67}, "d_band_centre_of_the_bonded_atoms_when_clean_eV": -1.38, "largest_move_of_a_slab_atom_Å": 0.1, "wavenumbers_cm-1": "17 66 106 122 168 174 359 448 590 776 817 870 908 1173 1174 1393 1453 2997 3019 3071 3099", "structure_Å": "Ru1 0.00 0.00 1.50; C2 -0.24 0.07 3.60; H3 0.24 0.98 3.97; H4 0.13 -0.87 4.02; C5 -1.55 0.13 3.05; H6 -2.09 1.08 3.01; H7 -2.19 -0.75 3.04; Ru(s) 1.01 1.39 -0.25; Ru(s) 1.01 -1.44 -0.25; Ru(s) -1.62 1.39 0.08; Ru(s) -1.61 -1.42 0.08"}, "run_times": ["a search for a fragment's poses with the learned potential PET-MAD (63 atoms): 368 s on 16 vCPUs (AMD EPYC).", "relaxations with a learned potential, and not DFT (63 atoms): 37 s on one shared H100.", "rev-vdW-DF2 relaxation of a slab, 6 runs (56 to 63 atoms): 27 to 533 s each on 16 vCPUs (AMD EPYC, Intel Xeon).", "rev-vdW-DF2 single point on a slab, with a search for lower electronic states, 3 runs (56 to 63 atoms): 19 to 869 s each on 16 vCPUs (AMD EPYC, Intel Xeon).", "r²SCAN+rVV10 single point on a slab, with a search for lower electronic states, 2 runs (56 to 63 atoms): 134 to 454 s each on 16 vCPUs (AMD EPYC, Intel Xeon).", "optB88-vdW single point on a slab, with a search for lower electronic states, 2 runs (56 to 63 atoms): 45 to 140 s each on 16 vCPUs (AMD EPYC, Intel Xeon).", "RPBE single point on a slab, with a search for lower electronic states, 2 runs (56 to 63 atoms): 58 to 65 s each on 16 vCPUs (Intel Xeon).", "rev-vdW-DF2 force constants of an adsorbate by finite differences in the DFT code, 2 runs (63 atoms): 146 to 731 s each on 16 vCPUs (AMD EPYC, Intel Xeon)."]}